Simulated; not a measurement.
{"formula": "SbI3", "space_group": "R-3", "property": "the cohesive energy, and the share of it that comes from correlation", "method": {"name": "AFQMC on cohesion, starting from the crystal as relaxed in r²SCAN+rVV10", "program": "Our DFT code; VASP 6.6.1", "as_run": ["Our DFT code calculated the energy by auxiliary-field quantum Monte Carlo (AFQMC) for the structure that r²SCAN+rVV10 relaxed, in a supercell of 8 atoms at one k-point, with a basis made from PBEsol's orbitals. VASP carried it to the infinite crystal by the random-phase approximation (RPA) on Hartree–Fock orbitals."], "by_quantity": ["cohesive energy: AFQMC"], "in_general": "Auxiliary-field quantum Monte Carlo (AFQMC), without a constraint, in a supercell of up to 168 electrons, carried to the infinite crystal by Hartree–Fock and the random-phase approximation (RPA). It leaves out vibrations and spin–orbit coupling. Our DFT code does the random walk, with harder atomic datasets than a ground state's, at their own cutoff. VASP gives Hartree–Fock and the RPA. Our own scripts choose the supercells, extrapolate in the basis and the k-mesh, and add the parts.", "caveats": ["The error is judged from tests against measurements, the walk's noise and the supercell's shape."]}, "notes": ["Our DFT code calculated the energy by auxiliary-field quantum Monte Carlo (AFQMC) for the structure that r²SCAN+rVV10 relaxed, in a supercell of 8 atoms at one k-point, with a basis made from PBEsol's orbitals. VASP carried it to the infinite crystal by the random-phase approximation (RPA) on Hartree–Fock orbitals.", "All of these leave out spin–orbit coupling, which lowers a free atom of I. That would make a measured cohesive energy lower by up to 0.23 eV per atom, which the error doesn't include.", "The error is judged from tests against measurements, the walk's noise and the supercell's shape. Much of it cancels between two forms of one formula, whose corrections have differed by about 0.02 eV per atom in our runs. The walk had 169 orbitals, and was carried to a complete basis by walking with more for each electron in the same cell. The last part of that way is by a rule that we fitted on smaller crystals and free atoms. It adds 0.50 eV per atom to the crystal's energy, which the free atoms' calculated part largely cancels."], "caution": "Some of these results are doubtful; see the notes after them.", "values": {"cohesive_energy_by_AFQMC_in_eV_per_atom": 2.13, "correction_by_AFQMC_to_the_cohesive_energy_in_eV_per_atom": -0.03, "share_of_the_cohesive_energy_that_comes_from_correlation_in_%": 79}, "structure": {"cell": {"a": 7.423, "c": 20.701}, "sites": [["Sb", "6c", 0, 0, 0.1683], ["I", "18f", 0.0057, 0.3366, 0.919]], "relaxed_in": "r²SCAN+rVV10", "starting_structure": "a measured one from the Crystallography Open Database"}, "notes_on_the_results": {"notes": ["Cohesive energy by AFQMC: 2.13 ± 0.10 eV per atom, from free atoms that are calculated in the same way, without zero-point motion.", "r²SCAN+rVV10 itself gives 2.16 eV per atom, so the correction by AFQMC is −0.03 ± 0.10.", "That correction is no more than its error, so it doesn't settle whether the two methods disagree.", "On the same structure, Hartree–Fock gives 0.45 eV per atom, and with the RPA's correlation on its orbitals it gives 1.66. The walk adds 0.47 to that, since the RPA overstates the free atoms' correlation more than the crystal's. So correlation gives 79 ± 1% of the cohesive energy."], "on_the_method": {"uncertainty_of_the_calculation": {"cohesive energy": "0.1 eV per atom"}}}, "run_times": {"this_calculation": ["Our DFT code, PBEsol ground state (8 atoms, 2×2×2 k-mesh): 2 s on 4 vCPUs (AMD EPYC).", "Our DFT code, free-projection AFQMC energy with its PBEsol orbitals, 2 runs (8 atoms, 1 k-point, 52 correlated electrons): 5.2 min (169 orbitals, statistical error of 1.2 meV per atom) and 25 min (312 orbitals, statistical error of 1.0 meV per atom) on 32 vCPUs (AMD EPYC)."]}}